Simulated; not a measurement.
{"material": "amorphous In₄₈Hf₂₄Sn₁₆W₁₂ oxide", "family": "amorphous oxide semiconductors", "design": {"base": "In", "second": "Sn", "second_percent": 16, "third": "W", "third_percent": 12, "fourth": "Hf", "fourth_percent": 24}, "nominal_atomic_percent": {"Hf": 8.33, "In": 16.67, "O": 65.28, "Sn": 5.56, "W": 4.17}, "method": "One cell of this glass, which learned potentials quenched from the melt and DFT then relaxed. One cell's values scatter about the glass's. Springs kept the hot anions from pairing. So fast a quench leaves more disorder than a real glass has, and the composition may really crystallise or unmix. VASP then calculated the cells in r²SCAN+rVV10 at one k-point, without spin. A cell counts as relaxed if no force is over 0.15 eV/Å. A learned potential proposes how the ions follow a strain or a field, and directions in which it slides are pinned. That can leave one cell's modulus a fifth too high. The moduli are Voigt's averages, an upper bound. Neighbours are counted within 1.32 times the cation's usual distance to its three nearest anions, and their means are over the cations. The mean bond length averages each kind of bond's median. The formation energy is from the elements' crystals and molecules, whose runs had their own cutoff and k-meshes, with no correction. The electrons' responses are plain r²SCAN's. The spectrum is of independent electrons on a finer mesh, with the empty bands raised by HSE06's shift. Tauc's line is fitted where α is 30,000 to 200,000 per cm, and no gap is given where it ends well below the cells' lowest transitions. The index is at 633 nm, from ε∞ in a finite field, with that spectrum's dispersion.", "check_against_measurements": {"summary": "Against measurements on dense films and bulk glasses of oxides and oxynitrides, this method's mean error, and its root-mean-square error in a change, were: density 1% low and 5% (45 cases); Young's modulus 18% low and 21% (29 cases); index 1% high and 3% (34 cases); dielectric constant κ 3% low and 37% (76 cases); Tauc gap 13% low and 23% (31 cases, and 1 with no value). Over amorphous materials of all sorts, they were 1% high and 2% for 50 bond lengths, and 1% high and 13% for 53 coordination numbers. No formation energy or thermal conductivity was compared.", "properties": {"density": {"bar": "met", "least_change_taken_as_resolved": "12%"}, "Young's modulus": {"bar": "missed, with an error in a change of 21% (23% among films), against a bar of 11% and 64% for predicting no change", "least_change_taken_as_resolved": "26%"}, "refractive index": {"bar": "missed, with an error in a change of 4.1% among films, against a bar of 3.5% and 19% for predicting no change", "least_change_taken_as_resolved": "7%"}, "dielectric constant κ": {"bar": "missed, with an error in a change of 37% (45% among films), against a bar of 15% and 90% for predicting no change", "least_change_taken_as_resolved": "57%"}, "mean bond length": {"bar": "missed, with an error in a change of 2.7% among films, against a bar of 2% and 22% for predicting no change", "least_change_taken_as_resolved": "4%"}, "mean coordination number": {"bar": "missed, with an error in a change of 13% (15% among films), against a bar of 10% and 69% for predicting no change", "least_change_taken_as_resolved": "17%"}}}, "atoms_in_the_cell": {"Hf": 8, "In": 16, "O": 64, "Sn": 6, "W": 4}, "density_g_per_cm3": 7.177, "youngs_modulus_gpa": 97.216, "mean_coordination": 5.824, "mean_bond_length_angstrom": 2.099, "formation_energy_ev_per_atom": -2.284, "bulk_modulus_gpa": 100.24, "shear_modulus_gpa": 36.319, "failures": [], "structure_from_the_learned_potential": {"cubic_cell_side_angstrom": 11.036, "positions_angstrom": {"Hf": [[9.509, 3.092, 9.563], [7.35, 7.183, 1.654], [6.168, 11.031, 5.607], [7.115, 5.374, 7.731], [8.749, 5.36, 4.919], [3.681, 3.152, 0.104], [3.831, 10.653, 9.828], [6.84, 10.33, 2.606]], "In": [[2.744, 11.029, 6.164], [3.764, 0.717, 2.414], [9.271, 2.307, 2.297], [7.625, 0.387, 8.447], [1.315, 5.293, 10.795], [9.319, 9.848, 11.013], [0.183, 0.514, 8.206], [0.812, 1.514, 0.387], [1.22, 8.673, 9.012], [9.905, 10.177, 3.031], [6.174, 2.969, 3.345], [9.572, 9.277, 6.097], [5.119, 2.356, 8.061], [7.006, 7.745, 4.75], [3.947, 8.629, 3.604], [8.557, 2.4, 6.011]], "O": [[2.308, 10.624, 8.285], [9.009, 7.438, 5.476], [5.274, 4.444, 7.93], [9.743, 1.786, 4.419], [5.706, 8.949, 5.753], [4.764, 9.202, 10.792], [2.734, 3.968, 6.122], [4.999, 10.506, 3.765], [0.451, 2.543, 9.023], [1.105, 3.16, 3.548], [2.536, 0.789, 4.197], [10.87, 5.664, 4.818], [6.847, 1.04, 4.017], [6.914, 5.985, 5.895], [8.598, 0.263, 1.746], [4.458, 2.686, 1.969], [5.755, 0.361, 1.281], [1.721, 3.402, 0.514], [7.363, 2.899, 1.648], [3.24, 2.512, 8.929], [9.4, 1.61, 7.852], [2.995, 9.028, 5.598], [5.502, 6.981, 8.327], [0.138, 0.9, 2.34], [10.945, 10.355, 4.819], [8.764, 4.393, 6.836], [2.798, 9.898, 2.169], [10.439, 5.17, 9.797], [0.101, 9.0, 1.737], [8.816, 5.967, 0.836], [5.976, 8.383, 2.635], [8.108, 1.652, 10.055], [4.817, 3.994, 4.5], [9.727, 4.273, 3.101], [5.575, 0.777, 9.514], [7.706, 9.752, 9.689], [5.017, 9.649, 8.23], [1.399, 7.397, 10.787], [1.854, 5.048, 8.585], [8.311, 8.873, 1.56], [3.069, 1.077, 0.236], [7.677, 3.652, 4.569], [10.806, 0.042, 10.279], [3.701, 6.268, 6.617], [4.564, 0.856, 6.478], [3.549, 5.172, 10.597], [8.171, 6.921, 8.503], [2.978, 7.709, 8.531], [10.083, 2.768, 0.378], [5.51, 3.231, 10.333], [8.066, 4.545, 9.485], [9.895, 7.875, 10.209], [10.8, 9.515, 7.794], [8.058, 9.662, 4.138], [2.298, 5.423, 3.88], [7.7, 6.263, 3.362], [0.61, 5.683, 1.785], [7.892, 10.432, 6.643], [2.677, 7.455, 2.178], [6.944, 7.038, 10.717], [4.542, 6.722, 4.33], [2.118, 9.729, 10.725], [1.171, 1.547, 6.504], [6.802, 1.739, 6.952]], "Sn": [[0.64, 1.311, 4.338], [1.814, 3.238, 7.717], [3.779, 5.737, 8.663], [6.145, 8.484, 9.571], [6.528, 1.815, 0.174], [4.246, 8.233, 6.978]], "W": [[1.778, 8.62, 1.18], [3.66, 5.231, 5.001], [8.994, 6.304, 10.099], [0.433, 4.821, 3.331]]}}, "structure_relaxed_by_dft": {"cubic_cell_side_angstrom": 10.99, "positions_angstrom": {"Hf": [[9.469, 3.095, 9.522], [7.268, 7.123, 1.643], [6.134, 10.976, 5.59], [7.056, 5.358, 7.696], [8.742, 5.342, 4.895], [3.673, 3.155, 0.096], [3.83, 10.571, 9.789], [6.83, 10.282, 2.583]], "In": [[2.712, 10.981, 6.144], [3.74, 0.703, 2.398], [9.227, 2.311, 2.298], [7.587, 0.385, 8.421], [1.265, 5.252, 10.748], [9.309, 9.798, 10.989], [0.175, 0.513, 8.162], [0.822, 1.492, 0.39], [1.158, 8.621, 8.993], [9.89, 10.12, 3.03], [6.147, 2.942, 3.335], [9.517, 9.225, 6.059], [5.077, 2.35, 8.003], [6.945, 7.684, 4.718], [3.933, 8.593, 3.615], [8.52, 2.39, 5.985]], "O": [[2.305, 10.591, 8.266], [8.96, 7.381, 5.453], [5.215, 4.435, 7.875], [9.71, 1.776, 4.4], [5.661, 8.904, 5.721], [4.787, 9.112, 10.732], [2.714, 3.937, 6.094], [4.99, 10.467, 3.758], [0.442, 2.545, 8.995], [1.11, 3.146, 3.529], [2.546, 0.802, 4.189], [10.864, 5.655, 4.826], [6.853, 1.024, 4.003], [6.868, 5.932, 5.854], [8.573, 0.253, 1.734], [4.44, 2.678, 1.964], [5.73, 0.352, 1.268], [1.714, 3.382, 0.518], [7.332, 2.908, 1.634], [3.217, 2.546, 8.908], [9.355, 1.614, 7.822], [2.955, 8.984, 5.569], [5.466, 6.936, 8.286], [0.152, 0.875, 2.33], [10.931, 10.31, 4.819], [8.745, 4.384, 6.816], [2.748, 9.854, 2.188], [10.366, 5.144, 9.726], [0.073, 8.925, 1.722], [8.843, 6.027, 0.844], [5.932, 8.346, 2.635], [8.076, 1.661, 10.014], [4.824, 3.945, 4.536], [9.7, 4.275, 3.101], [5.54, 0.783, 9.473], [7.69, 9.718, 9.67], [5.028, 9.615, 8.176], [1.391, 7.344, 10.741], [1.808, 5.059, 8.54], [8.218, 8.824, 1.526], [3.078, 1.062, 0.217], [7.656, 3.633, 4.542], [10.781, 0.028, 10.224], [3.637, 6.257, 6.595], [4.526, 0.863, 6.443], [3.521, 5.177, 10.569], [8.079, 6.956, 8.444], [2.947, 7.71, 8.513], [10.049, 2.772, 0.384], [5.504, 3.256, 10.288], [8.008, 4.559, 9.446], [9.888, 7.86, 10.092], [10.747, 9.482, 7.733], [8.041, 9.607, 4.129], [2.324, 5.397, 3.847], [7.657, 6.205, 3.333], [0.622, 5.712, 1.787], [7.843, 10.36, 6.633], [2.749, 7.403, 2.152], [6.923, 6.949, 10.65], [4.568, 6.684, 4.327], [2.139, 9.654, 10.701], [1.145, 1.563, 6.473], [6.766, 1.714, 6.908]], "Sn": [[0.651, 1.308, 4.314], [1.79, 3.242, 7.69], [3.733, 5.735, 8.641], [6.171, 8.426, 9.492], [6.491, 1.818, 0.172], [4.205, 8.204, 6.952]], "W": [[1.78, 8.537, 1.184], [3.668, 5.199, 4.998], [8.928, 6.303, 10.041], [0.461, 4.823, 3.326]]}}, "run_times": ["melt and quench on the learned potential PET-MAD-S 1.6 (with VASP's single points, to correct its pressure), 6 runs (98 to 103 atoms): 2,753 to 8,317 s each on 16 vCPUs (AMD EPYC).", "r²SCAN+rVV10 relaxation in VASP, 6 runs (98 to 103 atoms): 723 to 5,369 s each on 16 vCPUs (AMD EPYC, Intel Xeon).", "r²SCAN response to a field in VASP, 4 runs (98 to 103 atoms): 1,080 to 2,722 s each on 16 vCPUs (AMD EPYC, Intel Xeon).", "r²SCAN+rVV10 force constants in VASP, 4 runs (98 to 103 atoms): 865 to 1,079 s each on 16 vCPUs (AMD EPYC).", "r²SCAN+rVV10 elastic constants in VASP, 6 runs (98 to 103 atoms): 1,151 to 2,389 s each on 16 vCPUs (AMD EPYC, Intel Xeon).", "HSE06 levels in VASP, 4 runs (98 to 103 atoms): 258 to 331 s each on 16 vCPUs (AMD EPYC, Intel Xeon).", "r²SCAN optical spectrum in VASP, 4 runs (98 to 103 atoms): 1,848 to 3,591 s each on 16 vCPUs (AMD EPYC, Intel Xeon)."]}